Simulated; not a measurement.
{"formula": "Cs2KU2Si4O14", "space_group": "P2/m", "property": "band gap", "method": {"name": "HSE06, without phonons or spin–orbit coupling", "program": "dft", "known_error": "We have no test on such magnets, and in our tests on four magnetic dioxides of actinides HSE06 missed the measured gap by 0.3 eV on average."}, "notes": ["The least direct gap is taken within one spin.", "Spin–orbit coupling, which is left out, splits a partly filled f shell, and may change this gap markedly.", "Coordinates of k are in the reciprocal axes of the conventional cell.", "The remaining notes are on the crystal's structure and ground state.", "The ground state's moments on uranium are the spins alone, without the orbital moments that spin–orbit coupling brings. The real moments on uranium, and their order, may be quite different, or they may vanish.", "r²SCAN+U can choose the wrong magnetic order, or give one to a crystal that really has none.", "With a U, an order of the f orbitals can distort a crystal far more than it really does."], "caution": "The crystal's structure or ground state is in some doubt; see the notes after the results.", "values": {"band_gap_eV": 2.76, "gap_type": "between opposite spins", "valence_top_at": "zone-boundary point k = (0, 0.5, 0.5)", "conduction_bottom_at": "Γ", "least_direct_gap_eV": 3.08, "least_direct_gap_at": "Γ", "band_gap_with_spin_orbit_eV": null, "sizes_of_the_largest_moments_within_atomic_spheres_μB": {"U": 1.69}}, "structure": {"cell": {"a": 7.222, "b": 7.635, "c": 7.293, "beta": 108.26}, "sites": [["Cs", "2m", 0.2178, 0, 0.7852], ["K", "1b", 0, 0.5, 0], ["U", "1e", 0.5, 0.5, 0], ["U", "1f", 0, 0.5, 0.5], ["Si", "4o", 0.3099, 0.205, 0.3085], ["O", "2l", 0.5, 0.2029, 0.5], ["O", "2m", 0.2524, 0, 0.2486], ["O", "2n", 0.2587, 0.5, 0.7685], ["O", "4o", 0.1258, 0.2933, 0.3518], ["O", "4o", 0.3577, 0.2938, 0.1281]], "relaxed_in": "r²SCAN+U (U = 1 eV on uranium)", "starting_structure": "a measured one from the Crystallography Open Database"}, "ground_state": {"method": "r²SCAN+U", "program": "dft", "energy_above_hull_meV_per_atom": 0, "band_gap_eV": 1.59, "band_gap_with_spin_orbit_eV": 1.16, "magnetic_order": "ferrimagnetic", "kind_of_order_is_decided_in_this_method": false}, "notes_on_the_results": {"notes": ["The valence top is in the majority spin, and the conduction bottom in the other.", "HSE06 with spin–orbit coupling isn't set up here for magnets. The change that the coupling makes in r²SCAN+U would leave a gap of 2.33 eV, but what it does to this partly filled shell there needn't hold in HSE06.", "The remaining notes are on the crystal's structure and ground state.", "The crystal's relaxation began in space group Cmmm with 23 atoms in the primitive cell, and didn't keep that symmetry.", "The magnetic order is undecided, since the lowest states are too close to rank with confidence."]}, "run_times": {"this_property": ["HSE06 single point with band energies, 2 runs (23 atoms, 3×3×3 k-mesh, bands at 8 k-points, spin-polarised): 10 to 11 min each on 16 vCPUs (AMD EPYC).", "PBEsol+U single point, 2 runs (23 atoms, 6 k-points, spin-polarised): 14 s to 1.7 min each on 4 vCPUs (AMD EPYC).", "PBEsol+U search for the lowest filling of the orbitals (23 atoms, 6 k-points, spin-polarised, light settings): 5.5 min on 4 vCPUs (AMD EPYC).", "Together these used 6.2 vCPU-hours."]}}